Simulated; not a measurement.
{"formula": "C9H19Br2N3O5Pt", "space_group": "P-1", "property": "electric field gradients and quadrupole couplings", "method": {"name": "r²SCAN+rVV10", "program": "dft", "known_error": "In our tests on 74 crystals, 83 quadrupole couplings of various elements lay typically 10% from the measured ones, and within 25% four times in five, though small ones can be far off."}, "notes": ["The gradients are for atoms at rest. Vzz is the tensor's principal value of largest size. A coupling is the size of eQVzz/h, for the isotope's tabulated quadrupole moment Q (Stone, IAEA, INDC(NDS)-0833, 2021). A site's number counts its element's sites in the structure's order.", "Spin–orbit coupling is left out, which can move the gradients at and beside Pt. In our tests it moved some heavy elements' by next to nothing, and Bi's in Bi₂Se₃ by over half.", "Our tests had no ²H, and no ¹⁴N in a molecule. Where water or a CH₃, NH₃ or NH₄ group turns, a measured coupling is an average, and can be far smaller.", "The remaining notes are on the crystal's structure and ground state.", "In a crystal of molecules, the gap in r²SCAN+rVV10 was typically 35 to 45% narrower than by G₀W₀ in our tests."], "caution": "Some of these results are doubtful; see the notes after them.", "structure": {"cell": {"a": 8.12, "b": 9.309, "c": 11.328, "alpha": 107.24, "beta": 108.25, "gamma": 94.61}, "sites": [["N", "2i", 0.0452, 0.2464, 0.2539], ["N", "2i", 0.1048, 0.8441, 0.3288], ["N", "2i", 0.2467, 0.9378, 0.9959], ["H", "2i", 0.014, 0.2253, 0.5511], ["H", "2i", 0.0246, 0.3717, 0.6976], ["H", "2i", 0.0645, 0.1366, 0.2462], ["H", "2i", 0.0767, 0.2722, 0.8562], ["H", "2i", 0.0922, 0.3167, 0.3513], ["H", "2i", 0.1174, 0.2849, 0.2055], ["H", "2i", 0.1757, 0.6994, 0.4394], ["H", "2i", 0.1658, 0.916, 0.0453], ["H", "2i", 0.1812, 0.0601, 0.4783], ["H", "2i", 0.2223, 0.0362, 0.9763], ["H", "2i", 0.2592, 0.5232, 0.2337], ["H", "2i", 0.292, 0.0331, 0.3626], ["H", "2i", 0.303, 0.3581, 0.7937], ["H", "2i", 0.3423, 0.9424, 0.4847], ["H", "2i", 0.3749, 0.9604, 0.0587], ["H", "2i", 0.3858, 0.7734, 0.2347], ["H", "2i", 0.4028, 0.5773, 0.4024], ["H", "2i", 0.4235, 0.2117, 0.6276], ["H", "2i", 0.4794, 0.5718, 0.0885], ["Pt", "2i", 0.2174, 0.757, 0.8314], ["C", "2i", 0.0203, 0.8338, 0.2046], ["C", "2i", 0.0573, 0.7302, 0.3827], ["C", "2i", 0.2378, 0.9781, 0.4185], ["C", "2i", 0.3066, 0.5124, 0.6383], ["C", "2i", 0.3944, 0.5685, 0.3027], ["C", "2i", 0.4333, 0.32, 0.1441], ["C", "2i", 0.4403, 0.3947, 0.8072], ["C", "2i", 0.4784, 0.5249, 0.7495], ["C", "2i", 0.4768, 0.7099, 0.2817], ["O", "2i", 0.0481, 0.9348, 0.1579], ["O", "2i", 0.1843, 0.5852, 0.6635], ["O", "2i", 0.2767, 0.4221, 0.5267], ["O", "2i", 0.2723, 0.2765, 0.1061], ["O", "2i", 0.477, 0.764, 0.9167], ["Br", "2i", 0.1384, 0.5872, 0.9438], ["Br", "2i", 0.3044, 0.9424, 0.7331]], "relaxed_in": "r²SCAN+rVV10", "starting_structure": "a measured one from the Crystallography Open Database"}, "values": {"sites": {"N1": {"Vzz_1e21_V_per_m2": 0.34, "asymmetry": 0.93, "isotope": "14N", "quadrupole_coupling_size_MHz": 0.167, "highest_NQR_line_MHz": 0.164}, "N2": {"Vzz_1e21_V_per_m2": -7.23, "asymmetry": 0.13, "isotope": "14N", "quadrupole_coupling_size_MHz": 3.57, "highest_NQR_line_MHz": 2.8}, "N3": {"Vzz_1e21_V_per_m2": 0.87, "asymmetry": 0.66, "isotope": "14N", "quadrupole_coupling_size_MHz": 0.429, "highest_NQR_line_MHz": 0.392}, "H1": {"Vzz_1e21_V_per_m2": 2.76, "asymmetry": 0.07, "isotope": "2H", "quadrupole_coupling_size_MHz": 0.191, "highest_NQR_line_MHz": 0.146}, "H2": {"Vzz_1e21_V_per_m2": 2.75, "asymmetry": 0.06, "isotope": "2H", "quadrupole_coupling_size_MHz": 0.19, "highest_NQR_line_MHz": 0.146}, "H3": {"Vzz_1e21_V_per_m2": 2.86, "asymmetry": 0.02, "isotope": "2H", "quadrupole_coupling_size_MHz": 0.198, "highest_NQR_line_MHz": 0.149}, "H4": {"Vzz_1e21_V_per_m2": 2.56, "asymmetry": 0.06, "isotope": "2H", "quadrupole_coupling_size_MHz": 0.177, "highest_NQR_line_MHz": 0.136}, "H5": {"Vzz_1e21_V_per_m2": 2.92, "asymmetry": 0.03, "isotope": "2H", "quadrupole_coupling_size_MHz": 0.202, "highest_NQR_line_MHz": 0.153}, "H6": {"Vzz_1e21_V_per_m2": 2.92, "asymmetry": 0.03, "isotope": "2H", "quadrupole_coupling_size_MHz": 0.202, "highest_NQR_line_MHz": 0.153}, "H7": {"Vzz_1e21_V_per_m2": 2.76, "asymmetry": 0.08, "isotope": "2H", "quadrupole_coupling_size_MHz": 0.191, "highest_NQR_line_MHz": 0.147}, "H8": {"Vzz_1e21_V_per_m2": 2.81, "asymmetry": 0.03, "isotope": "2H", "quadrupole_coupling_size_MHz": 0.194, "highest_NQR_line_MHz": 0.147}, "H9": {"Vzz_1e21_V_per_m2": 2.73, "asymmetry": 0.07, "isotope": "2H", "quadrupole_coupling_size_MHz": 0.189, "highest_NQR_line_MHz": 0.145}, "H10": {"Vzz_1e21_V_per_m2": 3.13, "asymmetry": 0.02, "isotope": "2H", "quadrupole_coupling_size_MHz": 0.216, "highest_NQR_line_MHz": 0.164}, "H11": {"Vzz_1e21_V_per_m2": 2.76, "asymmetry": 0.01, "isotope": "2H", "quadrupole_coupling_size_MHz": 0.19, "highest_NQR_line_MHz": 0.143}, "H12": {"Vzz_1e21_V_per_m2": 2.76, "asymmetry": 0.05, "isotope": "2H", "quadrupole_coupling_size_MHz": 0.191, "highest_NQR_line_MHz": 0.146}, "H13": {"Vzz_1e21_V_per_m2": 2.85, "asymmetry": 0.03, "isotope": "2H", "quadrupole_coupling_size_MHz": 0.197, "highest_NQR_line_MHz": 0.149}, "H14": {"Vzz_1e21_V_per_m2": 2.75, "asymmetry": 0.08, "isotope": "2H", "quadrupole_coupling_size_MHz": 0.19, "highest_NQR_line_MHz": 0.146}, "H15": {"Vzz_1e21_V_per_m2": 3.26, "asymmetry": 0.02, "isotope": "2H", "quadrupole_coupling_size_MHz": 0.225, "highest_NQR_line_MHz": 0.17}, "H16": {"Vzz_1e21_V_per_m2": 2.82, "asymmetry": 0.01, "isotope": "2H", "quadrupole_coupling_size_MHz": 0.195, "highest_NQR_line_MHz": 0.147}, "H17": {"Vzz_1e21_V_per_m2": 2.8, "asymmetry": 0.03, "isotope": "2H", "quadrupole_coupling_size_MHz": 0.193, "highest_NQR_line_MHz": 0.147}, "H18": {"Vzz_1e21_V_per_m2": 2.89, "asymmetry": 0.01, "isotope": "2H", "quadrupole_coupling_size_MHz": 0.2, "highest_NQR_line_MHz": 0.15}, "H19": {"Vzz_1e21_V_per_m2": 2.77, "asymmetry": 0.02, "isotope": "2H", "quadrupole_coupling_size_MHz": 0.191, "highest_NQR_line_MHz": 0.144}, "Pt": {"Vzz_1e21_V_per_m2": null}, "C1": {"Vzz_1e21_V_per_m2": 3.7, "asymmetry": 0.62}, "C2": {"Vzz_1e21_V_per_m2": 3.47, "asymmetry": 0.19}, "C3": {"Vzz_1e21_V_per_m2": 3.03, "asymmetry": 0.2}, "C4": {"Vzz_1e21_V_per_m2": 3.49, "asymmetry": 0.66}, "C5": {"Vzz_1e21_V_per_m2": -1.28, "asymmetry": 0.87}, "C6": {"Vzz_1e21_V_per_m2": 3.69, "asymmetry": 0.65}, "C7": {"Vzz_1e21_V_per_m2": 2.0, "asymmetry": 0.46}, "C8": {"Vzz_1e21_V_per_m2": -0.76, "asymmetry": 0.46}, "C9": {"Vzz_1e21_V_per_m2": -0.79, "asymmetry": 0.47}, "O1": {"Vzz_1e21_V_per_m2": -13.5, "asymmetry": 0.52, "isotope": "17O", "quadrupole_coupling_size_MHz": 8.33, "highest_NQR_line_MHz": 2.38}, "O2": {"Vzz_1e21_V_per_m2": 12.8, "asymmetry": 0.22, "isotope": "17O", "quadrupole_coupling_size_MHz": 7.92, "highest_NQR_line_MHz": 2.35}, "O3": {"Vzz_1e21_V_per_m2": -13.9, "asymmetry": 0.25, "isotope": "17O", "quadrupole_coupling_size_MHz": 8.6, "highest_NQR_line_MHz": 2.55}, "O4": {"Vzz_1e21_V_per_m2": -13.9, "asymmetry": 0.23, "isotope": "17O", "quadrupole_coupling_size_MHz": 8.59, "highest_NQR_line_MHz": 2.55}, "O5": {"Vzz_1e21_V_per_m2": 12.5, "asymmetry": 0.59, "isotope": "17O", "quadrupole_coupling_size_MHz": 7.75, "highest_NQR_line_MHz": 2.2}, "Br1": {"Vzz_1e21_V_per_m2": 59.0, "asymmetry": 0.02, "Vzz_axis": "towards a neighbouring Pt", "isotope": "79Br", "quadrupole_coupling_size_MHz": 440, "highest_NQR_line_MHz": 220}, "Br2": {"Vzz_1e21_V_per_m2": 54.0, "asymmetry": 0.08, "Vzz_axis": "towards a neighbouring Pt", "isotope": "79Br", "quadrupole_coupling_size_MHz": 403, "highest_NQR_line_MHz": 202}}}, "ground_state": {"method": "r²SCAN+rVV10", "program": "dft", "energy_above_hull_meV_per_atom": 195, "magnetic_order": "none"}, "notes_on_the_results": {"notes": ["In 10²¹ V/m², Vzz comes out as +17.2 (asymmetry 0.09) at Pt. That isn't given as a value, since it's what is left of large parts that cancel, on which our codes have disagreed.", "By Löwdin's projections, Br1's p orbital along the axis of Vzz holds 1.46 electrons, and the two across it 1.95 each on average; Br2's p orbital along the axis of Vzz holds 1.49 electrons, and the two across it 1.96 each on average. These counts move charge from anions to cations, so they compare only between sites with like neighbours, and to about 0.03 electron. In our tests such counts followed large changes of a gradient, but not always those of about 10%.", "Where the asymmetry is near 1, Vzz's sign and axis say little."]}, "run_times": {"this_property": ["r²SCAN+rVV10 single point with electric field gradients (78 atoms, 48 k-points): 43 s on 16 vCPUs (Intel Xeon).", "r²SCAN+rVV10 single point (78 atoms, 48 k-points): 38 s on 16 vCPUs (AMD EPYC).", "Together these used 22 vCPU-minutes."]}}